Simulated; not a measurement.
{"property": "migration barrier of a dopant or an impurity", "host": "Ag", "host_structure": "fcc", "guest": "In", "defect": "In on a site of Ag, paired with a vacancy of Ag", "definition": "The highest point of the lowest path that was found on which the guest can travel without end in at least one direction, counted from the defect's lowest form (a form is a relaxed local minimum). As for diffusion in equilibrium, the path needn't pass through that form, though a guest that starts there has to get out of it first. Only paths on which the vacancy stays within 4.2 Å of the guest's site count, so the path has any way that the vacancy needs round the guest as well as their exchange. It leaves out the energy to form the vacancy.", "method": "Plane-wave PAW DFT in our DFT code, on the host's r²SCAN lattice, with the supercell fixed and all atoms free. Forms were relaxed from many starts and joined by climbing-image elastic bands, in r²SCAN at 420 eV, in 108 sites with 2×2×2 k-points. In all it took 7 relaxations and 9 bands in r²SCAN. r²SCAN's barrier is from single points on the deciding structures, at 520 eV with 4×4×4 k-points. It has no spin polarisation. There is no zero-point, thermal, spin–orbit or added dispersion term.", "known_errors": "r²SCAN missed 10 measured activation energies of solutes in Cu and Al by 0.23 eV on average (at worst 0.56 too low). No other host was checked. The search can miss a lower form or path. A second one, with other random starts and twice the effort, moved 3 of 97 barriers by over 0.1 eV. VASP, on the same structures, came within 0.02 eV of 18 r²SCAN barriers of closed-shell defects in hosts with a gap, on average, and 0.11 at worst.", "migration_barrier_eV": {"r2SCAN": 0.64}, "r2SCAN_barrier_is_for_travel": "in all three dimensions", "highest_hop_in_which_the_guest_moves": {"top_over_the_lowest_form_eV": {"r2SCAN": 0.43}, "top_over_its_own_lower_end_in_r2SCAN_as_relaxed_eV": 0.42}, "diffusion_by_thermal_vacancies": {"about": "The activation energy is the formation energy, less the binding (positive if they attract), plus the migration barrier, all in r²SCAN.", "r2SCAN_vacancy_formation_eV": 0.86, "r2SCAN_binding_of_the_lowest_pair_eV": 0.13, "r2SCAN_activation_energy_eV": 1.37}, "directions": {"about": "These are r²SCAN's as relaxed, and those by extent count from form A. Directions and planes are in the conventional cell, and stand for their equivalents, which together may span more dimensions than one path does. All but the lowest had a lighter search, and so are upper bounds.", "r2SCAN_barriers_by_extent_of_travel_eV": {"in all three dimensions": 0.6}}, "path": {"about": "Structures and energies here are r²SCAN's as relaxed, before the final single points, and energies count from form A. A letter stands for all of a form's copies by symmetry, and a hop may be taken either way. Up to five of the lowest forms are listed, with those on the path. Other atoms than those named may lie well off their sites.", "forms": {"A": {"r2SCAN_energy_eV": 0.0, "is": "In on a site of Ag, with a site of Ag empty 2.9 Å from its own. Nearest to the guest are 11 Ag at 2.87 to 3.01 Å."}, "B": {"r2SCAN_energy_eV": 0.06, "is": "In on a site of Ag, with a site of Ag empty 4.1 Å from its own. Nearest to the guest are 12 Ag at 2.92 to 2.93 Å."}}, "hops": [{"hop": 1, "between": ["A", "B"], "largest_moves": "Ag by 2.8 Å", "r2SCAN_energies_along_it_eV": [0.0, 0.11, 0.37, 0.6, 0.58, 0.41, 0.17, 0.06], "is_the_highest": true}, {"hop": 2, "between": ["A", "A"], "largest_moves": "In by 2.7 Å", "r2SCAN_energies_along_it_eV": [0.0, 0.09, 0.27, 0.42, 0.4, 0.27, 0.09, 0.0]}], "a_sequence_of_hops_that_repeats": [1, 1, 2], "at_the_highest_saddle": "Nearest to the guest are 12 Ag at 2.86 to 3.10 Å."}, "r2SCAN_as_relaxed_by_sites_in_the_supercell_eV": {"108": 0.6}, "structures": {"about": "The cells are the host's r²SCAN ones. The atoms are those within 4.5 Å of the guest, in Å from it, as r²SCAN relaxed them. The saddle needn't lie beside the lowest form.", "space_group": "Fm-3m (225)", "conventional_cell_ang": [[4.104, 0.0, 0.0], [0.0, 4.104, 0.0], [0.0, 0.0, 4.104]], "supercell_ang": [[0.0, -12.311, 0.0], [-12.311, 0.0, 0.0], [0.0, 0.0, -12.311]], "lowest_form": ["In 0.00 0.00 0.00", "Ag -1.99 -0.06 2.06", "Ag 0.06 1.99 -2.06", "Ag -1.99 -0.06 -2.06", "Ag 0.06 1.99 2.06", "Ag 2.13 1.99 0.00", "Ag -1.99 -2.13 0.00", "Ag 2.14 -0.07 2.06", "Ag 0.07 -2.14 2.06", "Ag 2.14 -0.07 -2.06", "Ag 0.07 -2.14 -2.06", "Ag 2.13 -2.13 0.00", "Ag -4.00 -0.05 0.00", "Ag 0.05 4.00 0.00", "Ag 0.08 -0.07 4.11", "Ag 0.07 -0.07 -4.11", "Ag 4.19 -0.07 0.00", "Ag 0.07 -4.19 0.00"], "highest_saddle": ["In 0.00 0.00 0.00", "Ag 0.10 1.97 -2.08", "Ag 0.10 1.97 2.08", "Ag -2.00 -2.05 0.00", "Ag 2.17 1.96 0.00", "Ag -1.91 -0.13 -2.24", "Ag -1.91 -0.13 2.24", "Ag 0.13 -2.16 -2.06", "Ag 0.13 -2.16 2.06", "Ag 2.18 -0.09 -2.05", "Ag 2.18 -0.09 2.05", "Ag 2.17 -2.13 0.00", "Ag -2.95 0.98 0.00", "Ag 0.09 3.97 0.00", "Ag 0.17 -0.11 -4.16", "Ag 0.17 -0.11 4.16", "Ag 0.11 -4.19 0.00", "Ag 4.27 -0.08 0.00"]}, "warnings_in_any_run_including_those_set_aside": {"cutoff_below_recommended": "The cutoff of 420 eV is below the recommended 500 eV."}, "run_times": ["a stretch of the search, which is many r²SCAN relaxations and elastic bands, in our DFT code (107 atoms): 4,928 s on 32 vCPUs (AMD EPYC).", "r²SCAN single point, at the higher cutoff and on the finer mesh, in our DFT code, 5 runs (107 atoms): 395 to 459 s each on 16 vCPUs (AMD EPYC).", "r²SCAN relaxation and single point of a cell without the pair, in our DFT code, 3 runs (107 to 108 atoms): 568 to 624 s each on 16 vCPUs (AMD EPYC)."]}